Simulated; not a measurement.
{"formula": "LaPTe", "space_group": "Pnma", "property": "orbital make-up of the electronic states", "method": {"name": "r²SCAN+rVV10, with Löwdin's projections of the states", "program": "our DFT code", "known_error": "In our tests on 61 crystals, our DFT code and VASP agreed within 0.05 eV on a centre and 1 point on a share nine times in ten, but another choice of orbitals often changes a share by 10 to 60% of itself, and typically moves a centre by 0.1 eV, or by 0.3 for an early metal's d and 0.7 for a metal's p."}, "notes": ["Our DFT code projects the states on free atoms' orbitals, made orthogonal by Löwdin's method, and our own script averages over energy, so counts and shares are approximate.", "A shell's centre is the mean energy of the middle 80% of its filled states, over all its element's atoms, and its marks are the means around their 10% and 90% points. Its count includes its share of the bonds, so a formally empty shell has one too.", "Energies are from the Fermi level, and states are counted down to −12 eV, or −17 for La 5d, P 3p, Te 5s and Te 5p. A shell may have gaps between its marks, so its centre is a mean and needn't be a level. Weight in a distant band can pull a mark far out, and the centre too.", "Densities of states are of both spins, and are converged to about 5%, except beside narrow peaks and in dips. Those at the Fermi level are averaged over about 0.1 eV, so beside a steep edge they take in its tail.", "The rest of the states lies in shells that aren't named, such as most elements' outer s, or in no orbital, as between the atoms. Most metals' empty p shells aren't projected on, so their neighbours' counts and shares take in part of that weight.", "The d shell of La is wide enough to take in part of the neighbours' states, so its weight in the filled states and at the Fermi level can be too high.", "The f shell of La is empty in the free atom, so its count is mixed in from other states, and its weight in the filled states and at the Fermi level depends much on the projection.", "These states are calculated without spin–orbit coupling, which would split Te 5p."], "caution": "The crystal's structure or ground state is in some doubt; see the notes after the results.", "values": {"filled_shells": {"La 5d": {"electrons_per_atom": 2.1, "centre_eV": null, "lower_mark_eV": null, "upper_mark_eV": -1.0}, "La 4f": {"electrons_per_atom": 0.2, "centre_eV": -1.68, "lower_mark_eV": -5.1, "upper_mark_eV": -0.7}, "P 3p": {"electrons_per_atom": 3.4, "centre_eV": -2.74, "lower_mark_eV": -6.8, "upper_mark_eV": -0.9}, "Te 5s": {"electrons_per_atom": 1.6, "centre_eV": -10.63, "lower_mark_eV": -11.0, "upper_mark_eV": -10.0}, "Te 5p": {"electrons_per_atom": 4.4, "centre_eV": -2.25, "lower_mark_eV": -3.9, "upper_mark_eV": -1.1}}, "states_at_the_fermi_level_per_eV_per_atom": 0.058, "mean_states_per_eV_per_atom_in_ranges_from_the_fermi_level": {"−1.5 to 0 eV": 0.59, "−0.3 to 0 eV": 0.13, "0 to 0.3 eV": 0.13, "0 to 1.5 eV": 0.14}, "shares_at_the_fermi_level_percent": {"P 3p": 48, "Te 5p": 23, "La 5d": 10, "La 4f": 7, "Te 5s": 1, "the rest": 11}, "states_at_the_fermi_level_per_eV_per_atom_of_its_element": {"La 5d": 0.017, "La 4f": 0.012, "P 3p": 0.083, "Te 5s": 0.002, "Te 5p": 0.04}}, "structure": {"cell": {"a": 7.885, "b": 4.063, "c": 10.223}, "sites": [["La", "4c", 0.2277, 0.25, 0.1548], ["P", "4c", 0.0762, 0.25, 0.4643], ["Te", "4c", 0.0905, 0.25, 0.8506]], "relaxed_in": "r²SCAN+rVV10", "starting_structure": "a calculated one from the Alexandria database"}, "ground_state": {"method": "r²SCAN+rVV10", "program": "our DFT code", "energy_above_hull_meV_per_atom": 55, "magnetic_order": "none"}, "notes_on_the_results": {"notes": ["Part of La 5d lies far down, among the s bands, which pull its lower mark down to −10.0 eV, and can pull its centre too, which comes out at −3.04 eV, so neither is given as a value.", "Within 1.5 eV of the Fermi level the density of states, per eV and atom and averaged over about 0.1 eV, is highest (1.06) at the lower end of that range. Within 1.5 eV of the Fermi level it is lowest (0.050) at −0.05 eV.", "The remaining notes are on the crystal's structure and ground state.", "Another structure of this formula, one built by analogy with a form of LaPS, in space group Pnma too but with its atoms arranged differently, lies 39 meV per atom below the crystal.", "The ground state's bands, in r²SCAN+rVV10, touch or overlap only slightly, and that functional can close a real gap."]}, "run_times": {"this_property": ["Our DFT code, r²SCAN+rVV10 single point with density of states (12 atoms, 84 k-points, 1,008-point k-mesh for the density of states): 33 s on 16 vCPUs (AMD EPYC)."]}}